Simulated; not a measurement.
{"material": "amorphous Hf₀.₉Ti₀.₁O₂ on SiGe₃", "family": "amorphous insulators on silicon, germanium and other cubic channels", "design": {"channel": "SiGe3", "host": "Hf", "guest": "Ti", "share": 0.1, "nitrogen": 0}, "what": "one cell of amorphous Hf₀.₉Ti₀.₁O₂", "formula": "Hf30Ti3O66", "method": "Quenched from the melt with the learned potential PET-MAD, which also gave the vibrations, and relaxed with its cell in r²SCAN (our DFT code). The gap with vibrations is from one snapshot, so its difference from the gap at rest is noisy. A gap is at Γ. It passes over one filled level for every 20 anions, and up to as many empty ones that are spread over fewer than ten atoms. The optical permittivity is from r²SCAN in VASP.", "check_against_measurements": {"summary": "This method failed its check, against internal photoemission from one group on 12 channels and photoemission from seven groups on silicon. Between channels, a change in the insulator's conduction edge over the channel's valence edge was 0.68 eV off (root mean square), where 0.5 was allowed and predicting no change gives 0.70. A change of insulator was 0.69 eV off for electrons, against 0.64, and 0.87 for holes, against 0.92. Without silica, both were about twice as far off as predicting no change. Against internal photoemission, the conduction edges of insulators other than silica lay 0.5 eV too low on silicon, on average, and 0.5 eV too high on germanium. Barriers for holes were 0.7 eV too high on average, and Al₂O₃'s and HfO₂'s on silicon 0.9 to 2.3 eV too high. Nine of the alloy channels weren't compared, SiGe among them. The channel's gap, which the barrier for electrons subtracts, is unchecked, as are the density, the permittivity and the bonds.", "properties": {}}, "caveats": ["By our own rule, a cell is partly crystallised if its cations' strongest Bragg peak is over half a perfect crystal's. Glassy ones have 0.15 to 0.4 of it, and some lie between.", "The hybrid's gaps of these glasses can miss those of real films by about 2 eV either way. Silica's is 9.9 eV against a measured 8.9 (Afanas'ev and Stesmans, 2000)."], "quench_ps": 14.4, "partly_crystallised": false, "density_g_cm3": 8.663, "optical_permittivity_zz": 4.25, "gap_ev": {"r2scan": 4.111, "hse06": 5.365, "dielectric_dependent_pbe0": 5.992, "dielectric_dependent_pbe0_with_vibrations": 5.761}, "cations": {"Hf": {"anions_around": 6.3, "median_bond_angstrom": 2.101}, "Ti": {"anions_around": 5.333, "median_bond_angstrom": 1.962}}, "largest_force_left_ev_angstrom": 0.027, "structure_from_learned_potential": {"lattice_angstrom": [[10.827, 0.0, 0.0], [0.0, 10.827, 0.0], [0.0, 0.0, 10.827]], "sites_fractional": [["O", 0.5086, 0.2879, 0.8574], ["Hf", 0.0286, 0.556, 0.609], ["O", 0.5388, 0.3546, 0.2893], ["O", 0.1841, 0.5359, 0.102], ["Hf", 0.6933, 0.0367, 0.8933], ["Ti", 0.0475, 0.0462, 0.6633], ["O", 0.7729, 0.9421, 0.5281], ["Hf", 0.8435, 0.3929, 0.0986], ["O", 0.2716, 0.0306, 0.0201], ["O", 0.1961, 0.5589, 0.523], ["Hf", 0.1985, 0.1008, 0.4194], ["O", 0.8553, 0.117, 0.9213], ["O", 0.6527, 0.1144, 0.3666], ["O", 0.1861, 0.9261, 0.7411], ["O", 0.0745, 0.4009, 0.7016], ["Hf", 0.4108, 0.1354, 0.9482], ["Hf", 0.7529, 0.4317, 0.4958], ["Hf", 0.8335, 0.0881, 0.4376], ["O", 0.9522, 0.9123, 0.7404], ["Hf", 0.8785, 0.0853, 0.1357], ["O", 0.9105, 0.1414, 0.6297], ["O", 0.9222, 0.6587, 0.7541], ["O", 0.9672, 0.2526, 0.0666], ["Hf", 0.5708, 0.1815, 0.1979], ["O", 0.3517, 0.1329, 0.7659], ["O", 0.9477, 0.1704, 0.295], ["O", 0.9523, 0.7416, 0.5181], ["O", 0.4268, 0.2549, 0.0986], ["O", 0.2563, 0.2825, 0.9284], ["O", 0.1267, 0.2779, 0.4212], ["O", 0.7471, 0.7155, 0.9225], ["O", 0.1762, 0.1455, 0.6066], ["Hf", 0.0747, 0.7914, 0.8136], ["O", 0.1909, 0.2385, 0.1712], ["O", 0.4392, 0.5009, 0.0886], ["O", 0.6704, 0.469, 0.0319], ["O", 0.8687, 0.9577, 0.2941], ["O", 0.8351, 0.2759, 0.4535], ["O", 0.4947, 0.9745, 0.8417], ["Ti", 0.0453, 0.5941, 0.1665], ["Hf", 0.3253, 0.6114, 0.6587], ["Hf", 0.2931, 0.3875, 0.1492], ["Hf", 0.0029, 0.8426, 0.3633], ["O", 0.6592, 0.7158, 0.6291], ["O", 0.9684, 0.7712, 0.1838], ["O", 0.0001, 0.4395, 0.2257], ["Hf", 0.4269, 0.3602, 0.445], ["O", 0.4124, 0.7701, 0.7319], ["Hf", 0.2185, 0.2881, 0.7368], ["Hf", 0.8176, 0.8144, 0.6401], ["O", 0.6622, 0.5676, 0.4103], ["O", 0.7935, 0.4571, 0.674], ["O", 0.3487, 0.4888, 0.7968], ["O", 0.5123, 0.7903, 0.0121], ["O", 0.4482, 0.5289, 0.5346], ["O", 0.4693, 0.6413, 0.2963], ["O", 0.4838, 0.004, 0.2248], ["Hf", 0.4957, 0.0191, 0.42], ["Hf", 0.2852, 0.6379, 0.3618], ["O", 0.3641, 0.3082, 0.6145], ["O", 0.0672, 0.1723, 0.8145], ["O", 0.9043, 0.5816, 0.0551], ["Hf", 0.365, 0.9582, 0.6911], ["O", 0.5909, 0.5777, 0.8209], ["O", 0.7429, 0.2214, 0.1399], ["O", 0.0332, 0.996, 0.4918], ["O", 0.121, 0.7822, 0.9869], ["Hf", 0.1227, 0.1747, 0.0146], ["Ti", 0.9853, 0.3302, 0.3633], ["O", 0.5771, 0.0988, 0.0228], ["O", 0.357, 0.7356, 0.5004], ["O", 0.595, 0.3218, 0.5412], ["O", 0.1111, 0.6777, 0.3159], ["O", 0.9402, 0.4773, 0.4667], ["Hf", 0.7838, 0.5499, 0.8408], ["O", 0.522, 0.052, 0.6043], ["Hf", 0.5707, 0.7757, 0.8411], ["O", 0.5567, 0.8483, 0.3861], ["Hf", 0.6046, 0.5196, 0.2136], ["O", 0.0398, 0.0152, 0.0732], ["O", 0.3788, 0.1788, 0.3843], ["O", 0.3067, 0.45, 0.3231], ["O", 0.3224, 0.9793, 0.5029], ["O", 0.767, 0.4414, 0.2581], ["Hf", 0.4966, 0.8128, 0.1943], ["Hf", 0.5291, 0.2195, 0.6819], ["Hf", 0.807, 0.7608, 0.0893], ["Hf", 0.8814, 0.2411, 0.7888], ["O", 0.158, 0.661, 0.7243], ["Hf", 0.5479, 0.6895, 0.4825], ["O", 0.7712, 0.9409, 0.0546], ["O", 0.1474, 0.9539, 0.2958], ["O", 0.6681, 0.7062, 0.1886], ["O", 0.6998, 0.1792, 0.76], ["O", 0.7073, 0.8925, 0.7829], ["Hf", 0.1855, 0.8962, 0.1158], ["O", 0.8569, 0.3904, 0.8986], ["Hf", 0.4902, 0.459, 0.9182], ["O", 0.3126, 0.7886, 0.2068]]}, "structure_after_r2scan": {"lattice_angstrom": [[10.93, 0.012, -0.262], [0.012, 10.694, -0.012], [-0.262, -0.012, 10.754]], "sites_fractional": [["O", 0.5072, 0.2815, 0.86], ["Hf", 0.0382, 0.5637, 0.5975], ["O", 0.552, 0.3542, 0.3031], ["O", 0.1746, 0.5338, 0.0974], ["Hf", 0.6963, 0.0402, 0.8944], ["Ti", 0.0489, 0.0563, 0.6689], ["O", 0.767, 0.9358, 0.5267], ["Hf", 0.8378, 0.3942, 0.0979], ["O", 0.2709, 0.0317, 0.0195], ["O", 0.2028, 0.5578, 0.5178], ["Hf", 0.1775, 0.113, 0.4131], ["O", 0.8525, 0.1302, 0.9228], ["O", 0.6431, 0.1082, 0.376], ["O", 0.1829, 0.9315, 0.7426], ["O", 0.0795, 0.4117, 0.7013], ["Hf", 0.4139, 0.131, 0.9533], ["Hf", 0.7448, 0.4139, 0.4767], ["Hf", 0.8346, 0.0803, 0.4397], ["O", 0.9526, 0.9155, 0.7461], ["Hf", 0.8884, 0.0842, 0.1382], ["O", 0.9041, 0.1456, 0.6255], ["O", 0.9266, 0.6544, 0.7465], ["O", 0.9691, 0.2581, 0.0722], ["Hf", 0.5805, 0.181, 0.2041], ["O", 0.3445, 0.1335, 0.7688], ["O", 0.9884, 0.1577, 0.3122], ["O", 0.9559, 0.7419, 0.518], ["O", 0.4338, 0.2566, 0.1025], ["O", 0.2562, 0.2895, 0.9371], ["O", 0.1399, 0.3027, 0.4273], ["O", 0.7468, 0.705, 0.9157], ["O", 0.166, 0.1557, 0.6049], ["Hf", 0.079, 0.792, 0.8122], ["O", 0.195, 0.2362, 0.1728], ["O", 0.4323, 0.5076, 0.0876], ["O", 0.6542, 0.4487, 0.0448], ["O", 0.8665, 0.9595, 0.2935], ["O", 0.8312, 0.2666, 0.4214], ["O", 0.4972, 0.9789, 0.8435], ["Ti", 0.0443, 0.595, 0.169], ["Hf", 0.3299, 0.6088, 0.6574], ["Hf", 0.291, 0.3868, 0.1381], ["Hf", 0.0063, 0.8419, 0.3632], ["O", 0.6804, 0.6891, 0.6427], ["O", 0.9662, 0.7742, 0.1824], ["O", 0.0017, 0.4402, 0.2314], ["Hf", 0.4215, 0.3552, 0.4437], ["O", 0.417, 0.7714, 0.7285], ["Hf", 0.2242, 0.3026, 0.7405], ["Hf", 0.8221, 0.8162, 0.6453], ["O", 0.6665, 0.5709, 0.4134], ["O", 0.7904, 0.4202, 0.6639], ["O", 0.3405, 0.4759, 0.7918], ["O", 0.5169, 0.7937, 0.0137], ["O", 0.4523, 0.5295, 0.5349], ["O", 0.4741, 0.642, 0.3002], ["O", 0.4813, 0.0039, 0.2212], ["Hf", 0.4802, 0.0195, 0.4189], ["Hf", 0.2919, 0.6399, 0.3571], ["O", 0.3627, 0.3082, 0.6127], ["O", 0.0619, 0.183, 0.8136], ["O", 0.8988, 0.5806, 0.0671], ["Hf", 0.3578, 0.9601, 0.6871], ["O", 0.5785, 0.5727, 0.8212], ["O", 0.7561, 0.2158, 0.1606], ["O", 0.0293, 0.9926, 0.4968], ["O", 0.1243, 0.7819, 0.9875], ["Hf", 0.1195, 0.178, 0.0109], ["Ti", 0.992, 0.333, 0.3656], ["O", 0.5866, 0.1013, 0.0272], ["O", 0.3625, 0.7373, 0.4989], ["O", 0.5897, 0.3153, 0.5434], ["O", 0.1146, 0.68, 0.3177], ["O", 0.9335, 0.4693, 0.4723], ["Hf", 0.7725, 0.5534, 0.7992], ["O", 0.5133, 0.0466, 0.6053], ["Hf", 0.5718, 0.7776, 0.8451], ["O", 0.5518, 0.8486, 0.3936], ["Hf", 0.6028, 0.5198, 0.2174], ["O", 0.0428, 0.0172, 0.0687], ["O", 0.368, 0.1797, 0.3802], ["O", 0.314, 0.4523, 0.3138], ["O", 0.3087, 0.9852, 0.5024], ["O", 0.7703, 0.4491, 0.2594], ["Hf", 0.4995, 0.8126, 0.1981], ["Hf", 0.5239, 0.2157, 0.683], ["Hf", 0.8037, 0.7546, 0.0869], ["Hf", 0.8698, 0.2532, 0.7809], ["O", 0.1669, 0.6703, 0.7171], ["Hf", 0.5534, 0.6866, 0.4896], ["O", 0.7824, 0.9396, 0.0484], ["O", 0.1458, 0.9501, 0.296], ["O", 0.6692, 0.707, 0.1904], ["O", 0.6964, 0.1793, 0.7558], ["O", 0.7051, 0.8931, 0.7807], ["Hf", 0.1881, 0.8996, 0.1172], ["O", 0.8388, 0.4052, 0.8958], ["Hf", 0.4918, 0.4525, 0.9257], ["O", 0.3162, 0.7875, 0.2073]]}, "run_times": ["r²SCAN and HSE06 on the channel's crystal in our DFT code (8 atoms): 227 s on 16 vCPUs (AMD EPYC).", "melt, quench and vibrations of the glass with PET-MAD, 6 runs (99 atoms): 1,401 to 1,451 s each on 4 vCPUs (AMD EPYC).", "r²SCAN relaxation of the glass in our DFT code, 6 runs (99 atoms): 182 to 562 s each on 16 vCPUs (AMD EPYC).", "levels of the glass in our DFT code, once with HSE06 and twice with dielectric-dependent PBE0, 6 runs (99 atoms): 435 to 839 s each on 16 vCPUs (AMD EPYC, Intel Xeon).", "melt and quench of the insulator on the channel with PET-MAD, 10 runs (224 atoms): 720 to 3,553 s each on 16 vCPUs (AMD EPYC, Intel Xeon).", "r²SCAN relaxation of the stack in our DFT code, 10 runs (224 atoms): 289 to 1,115 s each on 16 vCPUs (AMD EPYC, Intel Xeon)."]}